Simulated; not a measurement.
{"what": "The passage of one Mg atom through monolayer GaS with no defect.", "series": ["Metals through monolayer GaS with no defect (the metal changes)", "Mg through openings in monolayer GaS (the opening changes)", "Mg through sheets with no defect (the sheet changes)"], "method": "Plane-wave PAW DFT in our DFT code, with a smooth cutoff about 360 eV, Gaussian smearing of 0.01 eV, a dipole correction and a search for lower electronic states at each minimum and top. Structures, and every value that names no other method, are from r²SCAN+rVV10 on Γ alone, at its own lattice constant. The values of HSE06+rVV10, rev-vdW-DF2, RPBE are single points at those structures, and not their own minima or saddles. HSE06's rVV10 has our DFT code's own fitted damping. RPBE has no dispersion. Each value under energies includes the change that r²SCAN+rVV10 gave on a Γ-centred 3×3 k-mesh. The periodic cell is neutral, with one guest, and the sheet free-standing, with no substrate, metal film or field. Energies are static, with no zero-point or thermal terms, and with collinear spin and no spin–orbit coupling.", "search": "The learned potential PET-MAD-S 1.6 proposed the structures: it dropped the atom on up to ten spots of each face (or of one, where they're alike) and put it at 16 random places in the sheet, all within 2.7 Å of the cell's middle, and relaxed 4 ways through, of which 2 had their minima relaxed in DFT. The minima and tops given here were then relaxed in r²SCAN+rVV10, with every atom free and the cell fixed, the tops by a climbing elastic band. The atom was also dropped on any of the usual sites that those lacked in r²SCAN+rVV10 itself. The path is the lowest over all those hops, which may be joined through copies by symmetry. Hops that looked far lower than the highest weren't climbed. No path was tried on which the atom stays behind in place of one of the sheet's, so a lower route may exist. Bands were split at their relaxed dips, which then count as stops. The landings and the path were chosen on the coarser k-mesh. In choosing the deepest minimum, two more within 0.15 eV of the lowest were also compared on the finer one.", "lab_check": "The barriers are unchecked, as we found no measured one for a metal's passage through a known opening. Against related measurements, mostly on supported sheets or bulk crystals, r²SCAN+rVV10 missed two of our marks. Taking a top under the free atom's energy plus 0.3 eV as passable, it gave 4 of 5 reported outcomes (3 of them inferred with DFT's help), but not the only one that was blocked, Au at bilayer silica. For K on graphene it gave a binding 46% (0.46 eV) stronger, and a height just over 7% lower, than those on graphite, against marks of 25% and 7%. It met our marks on 6 bond lengths in graphene's holes (1.2% off on average; 4 are EXAFS fits of N-doped carbon powders) and on adatoms' sites and magnetism (5 of 6 right, but not Co's site).", "known_errors": "The search can miss a lower path or minimum. A second one, with other random starts and twice the effort, moved 5 of 58 random cases' barriers by over 0.1 eV: one down by 0.4 eV (53%), and four up by 8 to 14%. Another learned potential led DFT to a barrier over 0.1 eV lower in 2 of 27 (by 4 to 5%), and to such a deeper minimum in 1 of 28 (by 7% of its binding). Cells about twice as large moved 10 barriers by 0.05 eV on average (1.5% of their mean, but 45% of the smallest), and their binding energies by up to 7%, though the cases that depend most on the k-mesh weren't among them. In 4 cases VASP, on the same structures, differed by up to 0.02 eV in the barrier (at most 8%) and up to 0.13 eV in the binding energy (29% of that one).", "definitions": "A minimum counts if the guest has pulled none of the sheet's atoms from its place, or else only where no other was found. A landing is the lowest such one that an atom dropped from that side relaxed into, which can lie within the sheet, or at which the proposed paths stopped at over 2.8 Å from the middle on that side, if the way from there has the same top. A barrier is the path's top over that landing, so it leaves out the energy to get away again afterwards. The binding energy is the free atom's and the empty sheet's, less that of the deepest minimum that counts, which needn't lie on the path. A height is over the sheet's middle plane, as that lies about the atom. The solid metal is hcp Mg. An atom is out of its place if it has lost over half of its bonds or, except at a landing, if the guest has taken its site. Such exchanges weren't searched for, and can lie much deeper.", "empty_sheet": {"cell": "Ga32S32", "unstrained_lattice_constant_A": 3.577, "faces_are_alike": true, "widest_straight_channel_radius_to_the_nuclei_A": 2.06, "cell_moment_muB": {"r²SCAN+rVV10": 0.0, "HSE06+rVV10": 0.0, "rev-vdW-DF2": 0.0, "RPBE": 0.0}, "highest_filled_and_lowest_empty_level_from_the_upper_vacuum_eV": {"r²SCAN+rVV10": [-6.58, -3.68], "HSE06+rVV10": [-6.94, -3.62]}}, "free_atom_moment_muB": {"r²SCAN+rVV10": 0.0, "HSE06+rVV10": 0.0, "rev-vdW-DF2": 0.0, "RPBE": 0.0}, "outcome": "The highest hop stays outside the sheet, on one face, so the crossing itself is easier than the barrier.", "energies": {"barrier_from_above_eV": {"r²SCAN+rVV10": 1.25, "HSE06+rVV10": 1.46, "rev-vdW-DF2": 1.45, "RPBE": 1.51}, "binding_energy_eV": {"r²SCAN+rVV10": 0.13, "HSE06+rVV10": 0.18, "rev-vdW-DF2": 0.17, "RPBE": -0.05}, "top_over_the_free_atom_eV": {"r²SCAN+rVV10": 1.13, "HSE06+rVV10": 1.28, "rev-vdW-DF2": 1.28, "RPBE": 1.56}, "deepest_minimum_over_the_solid_metal_eV": {"r²SCAN+rVV10": 1.68}, "top_over_the_solid_metal_eV": {"r²SCAN+rVV10": 2.94}}, "agreement": {"barrier_from_above": "The 4 functionals span 0.26 eV (21% of r²SCAN+rVV10's value), and agree on the sign.", "binding_energy": "The 4 functionals span 0.23 eV (177% of r²SCAN+rVV10's value), and differ in sign.", "top_over_the_free_atom": "The 4 functionals span 0.43 eV (38% of r²SCAN+rVV10's value), and agree on the sign."}, "rates": {"about": "log₁₀ of the passages a second of an atom at the upper landing, by Arrhenius's law with an assumed, and not calculated, attempt frequency of 10¹³ per second. It leaves out getting away on the far side, and the atom's leaving by easier ways.", "at_100_C": {"r²SCAN+rVV10": -3.9, "HSE06+rVV10": -6.7, "rev-vdW-DF2": -6.6, "RPBE": -7.4, "spread_in_decades": 3.5}, "at_400_C": {"r²SCAN+rVV10": 3.6, "HSE06+rVV10": 2.1, "rev-vdW-DF2": 2.1, "RPBE": 1.7, "spread_in_decades": 1.9}}, "landing_from_above": {"height_A": 5.59, "nearest_neighbours_A": {"S": [3.89, 3.89, 3.9]}, "guest_hirshfeld_moment_muB": 0.0, "guest_bader_charge_e": 0.1, "largest_move_of_a_sheet_atom_A": 0.01, "cell_moment_muB": {"r²SCAN+rVV10": 0.0, "HSE06+rVV10": 0.0, "rev-vdW-DF2": 0.0, "RPBE": 0.0}, "highest_filled_and_lowest_empty_level_from_the_upper_vacuum_eV": {"r²SCAN+rVV10": [-4.76, -3.68], "HSE06+rVV10": [-4.96, -3.62]}}, "top_of_the_path": {"height_A": -3.05, "nearest_neighbours_A": {"S": [2.31, 2.32, 2.54], "Ga": [2.72]}, "guest_hirshfeld_moment_muB": 0.0, "guest_bader_charge_e": 1.66, "sheet_bonds_opened": ["Ga–S from 2.33 to 3.77 Å"], "largest_move_of_a_sheet_atom_A": 1.01, "cell_moment_muB": {"r²SCAN+rVV10": 0.0, "HSE06+rVV10": 0.0, "rev-vdW-DF2": 0.0, "RPBE": 0.0}, "highest_filled_and_lowest_empty_level_from_the_upper_vacuum_eV": {"r²SCAN+rVV10": [-4.87, -4.07], "HSE06+rVV10": [-5.04, -3.95]}, "energy_of_bending_the_sheet_alone_eV": 3.24}, "path": {"about": "From above to below, in r²SCAN+rVV10, without the finer mesh. Energies count from the landing from above, and the images' include the smearing's entropy.", "steps": [{"minimum_eV": 0.0, "height_A": 5.59, "nearest_neighbours_A": {"S": [3.89, 3.89, 3.9]}}, {"hop": "climbed", "top_eV": 1.02, "images_height_A": [5.59, 4.14, 3.55, 3.55, 3.13, 3.3, 3.28, 3.2, 3.05], "images_eV": [0.0, 0.3, 0.19, 0.6, 0.67, 0.48, 1.02, 0.06, 0.08], "images_cell_moment_muB": [0, 0, 0, 0, 0, 0, 0, 0, 0]}, {"minimum_eV": 0.08, "height_A": 3.05, "nearest_neighbours_A": {"S": [2.31, 2.37, 2.37]}}, {"hop": "climbed", "top_eV": 1.17, "images_height_A": [3.04, 1.95, 1.14, 0.26, -0.0, -0.66, -1.85, -3.06, -3.2], "images_eV": [0.08, 0.15, 0.65, 1.04, 1.17, 1.01, 0.17, 0.08, 0.0], "images_cell_moment_muB": [0, 0, 0, 0, 0, 0, 0, 0, 0]}, {"minimum_eV": 0.0, "height_A": -3.2, "nearest_neighbours_A": {"S": [2.31, 2.33, 2.42]}}, {"hop": "climbed", "top_eV": 1.18, "images_height_A": [-3.2, -3.51, -3.05, -3.09, -3.4, -3.58, -3.7, -4.35, -5.59], "images_eV": [0.0, 0.32, 1.18, 0.63, 0.59, 0.47, 0.33, 0.2, 0.0], "images_cell_moment_muB": [0, 0, 0, 0, 0, 0, 0, 0, 0]}, {"minimum_eV": 0.0, "height_A": -5.59, "nearest_neighbours_A": {"S": [3.89, 3.89, 3.9]}}], "higher_paths_tops_eV": [1.62, 1.76]}, "structures": {"about": "Cartesian positions in Å, from r²SCAN+rVV10, of the guest and of 24 of the sheet's atoms about its way.", "cell": [[14.308, 0.0, 0.0], [-7.154, 12.391, 0.0], [0.0, 0.0, 19.0]], "empty": ["Ga 0.00 2.07 1.22", "Ga 0.00 2.07 -1.22", "S 1.79 1.03 2.29", "S 1.79 1.03 -2.29", "S 0.00 4.13 2.29", "S 0.00 4.13 -2.29", "Ga 1.79 -1.03 1.22", "Ga 1.79 -1.03 -1.22", "S 3.58 -2.07 2.29", "S 3.58 -2.07 -2.29", "Ga 3.58 2.07 1.22", "Ga 3.58 2.07 -1.22", "S -3.58 -2.07 2.29", "S -3.58 -2.07 -2.29", "Ga -3.58 2.07 1.22", "Ga -3.58 2.07 -1.22", "S -1.79 1.03 2.29", "S -1.79 1.03 -2.29", "Ga 0.00 -4.13 1.22", "Ga 0.00 -4.13 -1.22", "Ga -1.79 -1.03 1.22", "Ga -1.79 -1.03 -1.22", "S 0.00 -2.07 2.29", "S 0.00 -2.06 -2.29"], "landing_from_above": ["Mg 0.00 0.00 5.59", "Ga 0.00 2.07 1.22", "Ga 0.00 2.07 -1.22", "S 1.79 1.03 2.30", "S 1.79 1.03 -2.29", "S 0.00 4.13 2.30", "S 0.00 4.13 -2.29", "Ga 1.79 -1.03 1.22", "Ga 1.79 -1.03 -1.22", "S 3.58 -2.07 2.30", "S 3.58 -2.07 -2.29", "Ga 3.58 2.07 1.21", "Ga 3.58 2.07 -1.22", "S -3.58 -2.07 2.30", "S -3.58 -2.07 -2.29", "Ga -3.58 2.07 1.21", "Ga -3.58 2.07 -1.22", "S -1.79 1.03 2.30", "S -1.79 1.03 -2.29", "Ga 0.00 -4.13 1.21", "Ga 0.00 -4.13 -1.22", "Ga -1.79 -1.03 1.22", "Ga -1.79 -1.03 -1.22", "S 0.00 -2.07 2.30", "S 0.00 -2.06 -2.29"], "top_of_the_path": ["Mg 0.22 0.43 -3.13", "Ga -0.26 2.08 1.33", "Ga -0.48 2.05 -1.05", "S 1.69 1.08 2.18", "S 2.50 0.69 -2.93", "S -0.03 4.15 2.34", "S -0.08 4.03 -2.24", "Ga 1.80 -0.95 1.10", "Ga 2.03 -0.99 -1.33", "S 3.54 -2.02 2.24", "S 3.73 -2.19 -2.32", "Ga 3.48 2.05 1.06", "Ga 3.64 2.02 -1.40", "S -3.58 -2.09 2.27", "S -3.60 -2.12 -2.27", "Ga -3.72 2.09 1.46", "Ga -3.35 2.28 -0.94", "S -1.92 0.98 2.49", "S -2.01 0.90 -2.65", "Ga -0.02 -4.10 1.19", "Ga 0.02 -4.16 -1.25", "Ga -1.86 -0.95 1.21", "Ga -1.86 -1.00 -1.26", "S 0.00 -1.99 2.14", "S 0.04 -1.97 -2.31"]}, "run_times": ["relaxation with r²SCAN+rVV10 in our DFT code (4 atoms): 8 s on 8 vCPUs (AMD EPYC).", "starting structures, relaxed by the learned potential PET-MAD-S 1.6 (64 atoms): 28 s on 4 vCPUs (AMD EPYC).", "r²SCAN+rVV10 relaxations in our DFT code, with searches for lower electronic states, 17 runs (64 to 65 atoms): 24 to 228 s each on 16 vCPUs (AMD EPYC, Intel Xeon).", "a search for resting places and paths, by the learned potential PET-MAD-S 1.6 (65 atoms): 1,114 s on 8 vCPUs (AMD EPYC).", "r²SCAN+rVV10 climbing elastic band in our DFT code, with a search for lower electronic states at its top, 13 runs (65 atoms): 198 to 1,864 s each on 16 vCPUs (AMD EPYC, Intel Xeon).", "single points in our DFT code, with searches for lower electronic states, by r²SCAN+rVV10, rev-vdW-DF2, RPBE, 6 runs (1 to 65 atoms): 49 to 569 s each on 16 vCPUs (AMD EPYC, AMD EPYC 9755, Intel Xeon).", "HSE06+rVV10 single point in our DFT code, started from r²SCAN+rVV10's, with searches for lower electronic states, 3 runs (1 to 65 atoms): 15 to 28 s each on one H100.", "single points in our DFT code, with searches for lower electronic states, by r²SCAN+rVV10 (64 atoms): 23 s on 16 vCPUs (AMD EPYC).", "HSE06+rVV10 single point in our DFT code, started from r²SCAN+rVV10's, with searches for lower electronic states (64 atoms): 24 s on one H200.", "r²SCAN+rVV10 relaxation of the solid metal in our DFT code (2 atoms): 9 s on 8 vCPUs (AMD EPYC 9755)."]}